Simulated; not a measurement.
{"formula": "GaAlO3", "space_group": "C2/m", "property": "core-level binding energy in X-ray photoemission", "of": {"line": "Al 2p3/2"}, "method": {"name": "HSE06 without the valence electrons' spin–orbit coupling, with a core electron taken out of one atom in a supercell of 60 atoms, and the valence electrons relaxed (ΔSCF)", "program": "dft", "known_error": "In our tests without moments, this calculation in HSE06 missed 25 measured lines of B to Ti by 0.45 eV on average, mostly on the low side."}, "notes": ["The hole leaves the supercell charged. The DFT code adds 0.73 eV for its periodic images, with the electrons' permittivity of 3.3 to 3.4 that it gives in r²SCAN.", "Counted from the valence band's top, an energy tells as much of that top as of the atom's charge, and a spectrum that is counted from the Fermi level would lie higher.", "The energies are the calculation's own, with no measured line to set their scale. In the supercell, the DFT code's search for a lower state of the electrons was off. Satellites, vibrations and surfaces are left out.", "The remaining notes are on the crystal's structure and ground state.", "The gap in r²SCAN is typically 20 to 30% too narrow, by our tests."], "values": {"binding_energy_from_the_valence_band_top_eV": 71.21, "counted_from": "the valence band's top"}, "structure": {"cell": {"a": 12.003, "b": 2.954, "c": 5.724, "beta": 104.26}, "sites": [["Ga", "4i", 0.0915, 0, 0.2969], ["Al", "4i", 0.3399, 0, 0.1816], ["O", "4i", 0.1651, 0, 0.6174], ["O", "4i", 0.1751, 0, 0.0611], ["O", "4i", 0.4988, 0, 0.2409]], "relaxed_in": "r²SCAN", "starting_structure": "an ordered model of a disordered alloy, made by putting other elements into a structure from the Materials Project or the Crystallography Open Database and relaxing it with the learned potential PET-OMat"}, "ground_state": {"method": "r²SCAN", "program": "dft", "energy_above_hull_meV_per_atom": 2, "magnetic_order": "none"}, "notes_on_the_results": {"notes": ["The same calculation in plain r²SCAN gives 73.65 eV. Part of that difference is the core's own, and alike in all of the element's crystals."]}, "run_times": {"this_property": ["HSE06 single point (10 atoms, 36 k-points): 7 s on 16 vCPUs (AMD EPYC).", "r²SCAN DFPT permittivity and Born charges with their ground state (10 atoms, 96 k-points, 96-point k-mesh for the density and further k-points of its own for the field's response): 9 s on 16 vCPUs (AMD EPYC).", "pydefect, image-charge correction: 1 s on 4 vCPUs (Intel Xeon).", "HSE06 ΔSCF core-level binding energy from a ground state and a spin-polarised core-hole run (60 atoms, 9 k-points): 11 min on 16 vCPUs (AMD EPYC).", "r²SCAN single point (10 atoms, 54 k-points): 6 s on 4 vCPUs (AMD EPYC).", "r²SCAN ΔSCF core-level binding energy from a ground state and a spin-polarised core-hole run (60 atoms, 9 k-points): 36 s on 16 vCPUs (AMD EPYC).", "Together these used 3.1 vCPU-hours."]}}